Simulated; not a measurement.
{"formula": "Mg4Pt5Zn", "space_group": "P4/mmm", "property": "orbital make-up of the electronic states", "method": {"name": "r²SCAN, with Löwdin's projections of the states", "program": "our DFT code", "known_error": "In our tests on 61 crystals, our DFT code and VASP agreed within 0.05 eV on a centre and 1 point on a share nine times in ten, but another choice of orbitals often changes a share by 10 to 60% of itself, and typically moves a centre by 0.1 eV, or by 0.3 for an early metal's d and 0.7 for a metal's p."}, "notes": ["Our DFT code projects the states on free atoms' orbitals, made orthogonal by Löwdin's method, and our own script averages over energy, so counts and shares are approximate.", "A shell's centre is the mean energy of the middle 80% of its filled states, over all its element's atoms, and its marks are the means around their 10% and 90% points. Its count includes its share of the bonds, so a formally empty shell has one too.", "In our tests against measurement (in arXiv:1505.05245 and arXiv:2007.11150), r²SCAN put the d states of Zn and Cd 1.6 to 3.2 eV too high.", "Energies are from the Fermi level, and states are counted down to −12 eV, or −17 for Zn 3d. A shell may have gaps between its marks, so its centre is a mean and needn't be a level. Weight in a distant band can pull a mark far out, and the centre too.", "Densities of states are of both spins, and are converged to about 5%, except beside narrow peaks and in dips. Those at the Fermi level are averaged over about 0.1 eV, so beside a steep edge they take in its tail.", "These states are calculated without spin–orbit coupling, which would split Pt 5d."], "caution": "Some of these results are doubtful; see the notes after them.", "structure": {"cell": {"a": 2.952, "c": 17.422}, "sites": [["Mg", "2g", 0, 0, 0.1013], ["Mg", "2g", 0, 0, 0.3042], ["Pt", "1c", 0.5, 0.5, 0], ["Pt", "2h", 0.5, 0.5, 0.2026], ["Pt", "2h", 0.5, 0.5, 0.4069], ["Zn", "1b", 0, 0, 0.5]], "relaxed_in": "r²SCAN", "starting_structure": "a calculated one from the Alexandria database"}, "values": {"filled_shells": {"Pt 5d": {"electrons_per_atom": 9.4, "centre_eV": -3.29, "lower_mark_eV": -5.0, "upper_mark_eV": -1.7}, "Zn 3d": {"electrons_per_atom": 10.0, "centre_eV": -7.37, "lower_mark_eV": -7.8, "upper_mark_eV": -6.1}}, "states_at_the_fermi_level_per_eV_per_atom": 0.2, "mean_states_per_eV_per_atom_in_ranges_from_the_fermi_level": {"−1.5 to 0 eV": 0.33, "−0.3 to 0 eV": 0.22, "0 to 0.3 eV": 0.18, "0 to 1.5 eV": 0.26}, "shares_at_the_fermi_level_percent": {"Pt 5d": 29, "the rest": 71}, "states_at_the_fermi_level_per_eV_per_atom_of_its_element": {"Pt 5d": 0.11, "Zn 3d": 0.007}}, "ground_state": {"method": "r²SCAN", "program": "our DFT code", "energy_above_hull_meV_per_atom": 3, "magnetic_order": "none"}, "notes_on_the_results": {"notes": ["Within 1.5 eV of the Fermi level the density of states, per eV and atom and averaged over about 0.1 eV, is highest (0.73) at the lower end of that range. Within 1.5 eV of the Fermi level it is lowest (0.18) at +0.20 eV.", "The rest of the states lies in shells that aren't named, such as most elements' outer s, or in no orbital, as between the atoms. At the Fermi level it is so large that the named shells are a poor description. Most metals' empty p shells aren't projected on, so their neighbours' counts and shares take in part of that weight."]}, "run_times": {"this_property": ["Our DFT code, r²SCAN single point with density of states (10 atoms, 432 k-points, 1,936-point k-mesh for the density of states): 20 s on 16 vCPUs (AMD EPYC)."]}}